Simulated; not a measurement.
{"formula": "Fe(CO3)(O2)", "space_group": "P1", "property": "Bader charges", "method": {"name": "r²SCAN+U+rVV10 (U = 2.5 eV on Fe), with Bader's analysis of the density", "program": "our DFT code", "known_error": "In our tests on over 100 crystals, our DFT code's and VASP's mean charges of an element differed by 0.01 e in the median, and by about 0.3 e at most, in perchlorates, where our DFT code's match a calculation with all the electrons."}, "notes": ["Sites are numbered by element in the order of the structure's list, and are given only where an element's atoms differ by 0.05 e or more.", "A Bader charge is not an oxidation state: in a salt it's usually smaller, and in an alloy it also counts how the atoms share the space.", "Our own script averages the atoms' charges, and gives any maximum of the density on a bond between two like atoms of a non-metal or metalloid to those atoms.", "The remaining notes are on the crystal's structure and ground state.", "In our tests on oxides, the gap in r²SCAN with a U missed measured ones by 0.5 eV on average, and was about as often too wide as too narrow.", "r²SCAN+U+rVV10 can choose the wrong magnetic order, or give one to a crystal that really has none."], "caution": "The crystal's structure or ground state is in some doubt; see the notes after the results.", "values": {"mean_charges_e": {"Fe": 1.91, "C": 2.38, "O": -0.86}, "charges_of_unlike_sites_e": {"O1": -0.32, "O2": -1.25, "O3": -1.25, "O4": -1.24, "O5": -0.23}, "mean_basin_volumes_Å3": {"Fe": 8.3, "C": 3.0, "O": 12.7}}, "structure": {"cell": {"a": 3.808, "b": 4.425, "c": 4.564, "alpha": 82.5, "beta": 78.27, "gamma": 88.47}, "sites": [["Fe", "1a", 0, 0, 0], ["C", "1a", 0.4916, 0.4894, 0.0027], ["O", "1a", 0.0568, -0.0061, 0.5478], ["O", "1a", 0.2974, 0.3828, 0.8462], ["O", "1a", 0.4948, 0.7866, 1.0041], ["O", "1a", 0.681, 0.3273, 0.1605], ["O", "1a", 0.8998, 0.7897, 0.4408]], "relaxed_in": "r²SCAN+U+rVV10 (U = 2.5 eV on Fe)", "starting_structure": "a calculated one from the Alexandria database"}, "ground_state": {"method": "r²SCAN+U+rVV10", "program": "our DFT code", "energy_above_hull_meV_per_atom": 165, "magnetic_order": "antiferromagnetic"}, "notes_on_the_results": {"notes": ["The remaining notes are on the crystal's structure and ground state.", "The crystal's relaxation moved far from the starting structure.", "The crystal's strongest bonds, judged by their lengths, formed layers before its relaxation, and now form a three-dimensional network."]}, "run_times": {"this_property": ["Our DFT code, r²SCAN+U+rVV10 single point with Bader charges (14 atoms, 280 k-points, spin-polarised): 89 s on 16 vCPUs (Intel Xeon)."]}}